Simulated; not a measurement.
{"formula": "V8Ru", "space_group": "I4/mmm", "property": "surface energy and work function", "of": {"face": "(1 1 0)", "terminations": ["3 V, with 3 V at 2.09 Å beneath it as cut", "V2Ru, with 3 V at 2.12 Å beneath it as cut"]}, "method": {"name": "r²SCAN on a slab", "program": "dft", "known_error": "In our r²SCAN tests, work functions were 0.2 eV too low on average and up to 0.7 (37 faces of 16 crystals), and five elements' mean surface energies within 21% of measurement; compounds' are untested."}, "notes": ["The surface stress is rough: in our test on one face of a metal, it went from 0.8 to 1.9 N/m with the mesh and the thickness.", "The cut breaks 42.7 V–V (2.59 to 2.99 Å) and 21.3 V–Ru (2.58 to 3.00 Å) bonds per nm², for the two new faces together.", "The slab's two sides differ, so its energy and stress are their means, and any pair of numbers is in the order of the terminations.", "The slab is bare and stoichiometric. A learned potential (PET-OMat) chose its cut and starting positions, from which r²SCAN relaxed it, with its middle held. A reconstruction may have been missed, and no other thickness was tried."], "values": {"mean_surface_energy_J_per_m2": 2.76, "work_function_eV": [4.91, 4.62], "mean_tensile_surface_stress_averaged_over_directions_N_per_m": 2.4, "outer_atoms_move_out_from_slab_middle_A": [{"V": -0.1}, {"V": -0.06, "Ru": -0.12}]}, "structure": {"cell": {"a": 8.951, "c": 2.962}, "sites": [["V", "8h", 0.3329, 0.3329, 0], ["V", "8i", 0.3349, 0, 0], ["Ru", "2a", 0, 0, 0]], "relaxed_in": "r²SCAN", "starting_structure": "a calculated one from the Open Quantum Materials Database", "slab": {"atoms": 18, "thickness_A": 12.7, "surface_cell": {"a": 2.96, "b": 6.5, "gamma": 76.8}}}, "ground_state": {"method": "r²SCAN", "program": "dft", "energy_above_hull_meV_per_atom": 3, "magnetic_order": "none"}, "run_times": {"this_property": ["The learned potential PET-OMat, first guess at the structure, which DFT may not use (9 atoms): 17 s on 4 vCPUs (Intel Xeon).", "The learned potential PET-OMat, screening and relaxations of candidate slabs, 3 runs (at most 96 atoms): from 50 s (1 face) to 2.1 min (11 faces) on 16 vCPUs (AMD EPYC), summing to 3.9 min.", "r²SCAN relaxation in a fixed cell, 3 runs (cell with vacuum): from 28 s (27 atoms, 65 k-points, 6 steps) to 62 s (36 atoms, 39 k-points, 7 steps) on 16 vCPUs (AMD EPYC), summing to 2.0 min.", "r²SCAN single point, 4 runs: from 26 s (27 atoms, 133 k-points, cell with vacuum) to 58 s (36 atoms, 76 k-points, cell with vacuum) on 16 vCPUs (AMD EPYC), summing to 2.4 min.", "r²SCAN single point, 2 runs (9 atoms): 3.0 min (1,748 k-points) and 4.6 min (1,881 k-points) on 4 vCPUs (Intel Xeon).", "Together these used 2.7 vCPU-hours.", "These runs were for 3 cuts of its faces together."]}}